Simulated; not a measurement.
{"formula": "La2ZnSe4", "space_group": "P2_1/m", "property": "Bader charges", "method": {"name": "r²SCAN+rVV10, with Bader's analysis of the density", "program": "our DFT code", "known_error": "In our tests on over 100 crystals, our DFT code's and VASP's mean charges of an element differed by 0.01 e in the median, and by about 0.3 e at most, in perchlorates, where our DFT code's match a calculation with all the electrons."}, "notes": ["A Bader charge is not an oxidation state: in a salt it's usually smaller, and in an alloy it also counts how the atoms share the space.", "Our own script averages the atoms' charges, and gives any maximum of the density on a bond between two like atoms of a non-metal or metalloid to those atoms."], "caution": "The crystal's structure or ground state is in some doubt; see the notes after the results.", "structure": {"cell": {"a": 6.805, "b": 6.868, "c": 8.273, "beta": 107.83}, "sites": [["La", "2e", 0.2274, 0.25, 0.0576], ["La", "2e", 0.2431, 0.25, 0.5608], ["Zn", "2e", 0.76, 0.25, 0.1918], ["Se", "2e", 0.5648, 0.25, 0.8944], ["Se", "2e", 0.5649, 0.25, 0.3897], ["Se", "4f", 0.0113, 0.5105, 0.2564]], "relaxed_in": "r²SCAN+rVV10", "starting_structure": "a calculated one from the Alexandria database"}, "values": {"mean_charges_e": {"La": 1.87, "Zn": 0.74, "Se": -1.12}, "mean_basin_volumes_Å3": {"La": 22.0, "Zn": 13.2, "Se": 31.7}}, "ground_state": {"method": "r²SCAN+rVV10", "program": "our DFT code", "energy_above_hull_meV_per_atom": 85, "magnetic_order": "none"}, "notes_on_the_results": {"notes": ["The remaining notes are on the crystal's structure and ground state.", "At its size, the gap in r²SCAN+rVV10 is typically 20 to 40% too narrow, by our tests, and can be under half the real one."]}, "run_times": {"this_property": ["Our DFT code, r²SCAN+rVV10 single point with Bader charges (14 atoms, 120 k-points): 36 s on 16 vCPUs (Intel Xeon)."]}}